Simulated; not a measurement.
{"fragment": "Ti(CH3)Cp", "formula": "TiC6H8", "abbreviations": {"Cp": "cyclopentadienyl, C5H5"}, "face": "C54-TiSi₂(131)", "about": "Part of a network of reactions for the thermal atomic layer deposition of TiSi2 on itself. The slab was cut from the crystal at rev-vdW-DF2's lattice (a = 4.805, b = 8.267, c = 8.541 Å), and is 7.5 Å thick, with its lowest 50% of atoms held and Si and Ti outermost. In rev-vdW-DF2 its surface energy is 10% above that of the lowest face that was tried, (111), at chemical potentials midway between those of the film's equilibria with its two neighbouring solids. In rev-vdW-DF2's tests of this slab with Cl, CO and an adatom, a finer k-mesh than the energies' moved an energy of adsorption by up to 0.01 eV (0.8%), a wider cell (where the site was the same) by 0.008 eV (0.5%), and more held layers by 0.01 eV (0.7%), where the percentages are of those energies' mean size. By rev-vdW-DF2's static energies this ending would take up more Si even at the film's Si-poor limit, so a lone fragment here binds to a face that would probably be partly covered. The film is taken to be this form of the crystal, though it may grow in another, or be amorphous.", "method": "Plane-wave PAW DFT. rev-vdW-DF2 made the structures and vibrations, from starts that learned potentials proposed, and r²SCAN+rVV10, optB88-vdW and RPBE are single points on those structures. optB88-vdW is close kin to rev-vdW-DF2, so their agreement shows little, and RPBE has no dispersion, so it binds large fragments too weakly. A star marks what is adsorbed. Each fragment is alone in its cell on a clean face, where a film that grows is crowded and rough. Energies are electronic, with no zero-point energy unless they say so. The slab is Ti24Si48, with its lowest 36 atoms held, in a cell of 1.11 nm² by 25 Å, with a dipole correction. Its k-mesh is 2×2 shifted for structures and 3×3 shifted for energies, which are extrapolated from a Gaussian smearing of 0.2 eV. Each energy had a search for lower electronic states. rev-vdW-DF2's also tested for a magnet, and the other methods have spin only where it found one. Free molecules and solids were relaxed in rev-vdW-DF2 too, in cells and meshes of their own, and each method has one cutoff for them and the slab. Atoms count as bonded within 1.22 times the sum of their covalent radii plus 0.1 Å, and hollows of different stacking aren't told apart. Wavenumbers are with the slab held still, so by the reduced mass the stretch of a bond to one of its atoms is too low, by up to about half where that atom is much the lighter.", "search": "The learned potential PET-MAD relaxed 112 starts, which were made by docking it at random sites. It then tried 96 changes to the lowest. Another learned potential relaxed 144 more starts. DFT relaxed 3 of the proposed structures.", "known_errors": ["Against 9 binding energies of H, O and small molecules on Ru, Rh and Ir, derived from measurements, the mean absolute error was 0.33 eV (29% of the mean size) in rev-vdW-DF2, 0.49 (43%) in r²SCAN+rVV10, 0.33 (29%) in optB88-vdW and 0.29 (25%) in RPBE. In rev-vdW-DF2, all of them were too strong. RPBE's error is mostly that of NH₃ and two alkanes, which it binds too weakly or not at all. In rev-vdW-DF2, 7 differences between them of over 0.2 eV (0.61 on average) were 25% off, and 100% had the right sign. So rev-vdW-DF2 missed our pass mark (0.2 eV and 25%, with differences under 50% off and 85% right in sign). Trends between faces are barely tested. No measured case had a halogen, a precursor or a large ligand, or was on Mo or a compound.", "In all 26 whole reactions that were checked against tabulated enthalpies (of metal halides, carbonyls and RuO₄), all four methods put the way from the gaseous precursor to the film too far uphill, by a mean 1.6 to 1.9 eV a molecule (47% to 57% of the mean size). Their spread doesn't show this error, and how it's shared among the steps is unknown.", "A random 75 early fragments were searched again, about three times as hard and from another seed. In rev-vdW-DF2 that found a state over 0.1 eV lower (3% of a mean formation energy) in 6 of them, by at most 0.8 eV. The larger ones among them had had about 50 to 65 starts on PET-MAD, where later ones have 112."], "first_starts_that_became_something_else_on_PET-MAD": {"TiH(cyclo[CCHCHCHCH])(CH3)*": 2, "Ti(Cp)* + CH3*": 2, "Ti(cyclo[CH3CHCHCHCHCH])*": 1}, "formation_energy_eV": {"reaction": "Ti(solid) + 6 CH4(g) → Ti(CH3)(Cp)* + 8 H2(g)", "rev-vdW-DF2": 2.91, "r²SCAN+rVV10": 3.39, "optB88-vdW": 2.85, "RPBE": 4.82, "range": "1.97 eV, 56% of their mean size (0.54 eV without RPBE)", "signs": "agree"}, "in_rev-vdW-DF2": {"bonded": "Ti to 3 Si and 2 Ti; C to 1 Ti (×2); H to 1 Ti (×2)", "bonds_to_the_slab_Å": {"Ti1–Si(s)": [2.56, 2.58, 2.81], "Ti1–Ti(s)": [2.92, 3.08], "C2–Ti(s)": [2.22], "H5–Ti(s)": [2.06], "C6–Ti(s)": [2.49], "H7–Ti(s)": [2.13]}, "own_bonds_Å": {"Ti1–C2": 2.3, "Ti1–C6": 2.35, "Ti1–C8": 2.39, "C6–C8": 1.43, "Ti1–C10": 2.39, "C8–C10": 1.41, "Ti1–C12": 2.39, "C10–C12": 1.43, "Ti1–C14": 2.39, "C6–C14": 1.44, "C12–C14": 1.41}, "bader_charge_e": 0.22, "bader_charges_e": {"Ti1": 1.38, "C2": -0.56, "C6": -0.29, "C8": -0.13, "C10": -0.13, "C12": -0.14, "C14": -0.13}, "work_function_eV": {"clean": 4.38, "with_it": 3.87}, "d_band_centre_of_the_bonded_atoms_when_clean_eV": 0.95, "largest_move_of_a_slab_atom_Å": 0.17, "wavenumbers_cm-1": "62 81 94 131 158 167 195 266 284 290 341 354 395 494 587 594 667 772 789 814 826 852 887 937 972 1025 1039 1058 1110 1221 1224 1323 1327 1361 1396 1404 1422 2660 2784 2899 2989 3121 3126 3132 3148", "poses_and_their_eV_above_it_on_the_structures_mesh": [["Ti to 3 Si and 2 Ti; C to 1 Ti (×2); H to 1 Ti (×2)", 0.0], ["Ti to 3 Si and 2 Ti; C to 1 Ti (×2); H to 1 Ti (×2)", 0.04]], "structure_Å": "Ti1 0.00 0.00 1.59; C2 1.96 1.02 2.24; H3 1.30 1.57 2.94; H4 2.61 0.36 2.84; H5 2.62 1.85 1.86; C6 -1.30 -1.78 2.40; H7 -1.83 -2.67 1.98; C8 -0.05 -1.85 3.10; H9 0.68 -2.65 3.00; C10 0.08 -0.68 3.88; H11 0.93 -0.43 4.50; C12 -1.10 0.11 3.70; H13 -1.29 1.08 4.16; C14 -1.96 -0.57 2.82; H15 -2.94 -0.24 2.49; Si(s) 0.81 -1.04 -0.60; Si(s) -1.89 0.21 -0.48; Si(s) -0.33 2.09 0.10; Ti(s) -1.34 -2.24 -0.05; Ti(s) 2.29 0.93 0.05"}, "run_times": ["a search for a fragment's poses with the learned potential PET-MAD (87 atoms): 911 s on 16 vCPUs (AMD EPYC).", "relaxations with a learned potential, and not DFT (87 atoms): 49 s on one shared H100.", "rev-vdW-DF2 relaxation of a slab, 4 runs (72 to 87 atoms): 31 to 291 s each on 16 vCPUs (AMD EPYC).", "rev-vdW-DF2 single point on a slab, with a search for lower electronic states, 3 runs (72 to 87 atoms): 14 to 344 s each on 16 vCPUs (AMD EPYC, Intel Xeon).", "r²SCAN+rVV10 single point on a slab, with a search for lower electronic states, 2 runs (72 to 87 atoms): 104 to 150 s each on 16 vCPUs (AMD EPYC, Intel Xeon).", "optB88-vdW single point on a slab, with a search for lower electronic states, 2 runs (72 to 87 atoms): 31 to 190 s each on 16 vCPUs (AMD EPYC, Intel Xeon).", "RPBE single point on a slab, with a search for lower electronic states, 2 runs (72 to 87 atoms): 40 to 82 s each on 16 vCPUs (Intel Xeon).", "rev-vdW-DF2 force constants of an adsorbate by finite differences in the DFT code, 3 runs (87 atoms): 314 to 417 s each on 16 vCPUs (AMD EPYC)."]}